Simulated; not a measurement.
{"formula": "YSc12Al3", "space_group": "P4/mmm", "property": "magnetic ground state among collinear orders", "method": {"name": "r²SCAN", "program": "dft", "known_error": "On metals with no moment on V to Ni or in an f shell in our tests, it told rightly whether a magnet has a net moment or is an antiferromagnet in 4 of 7, gave moments to 7 of 18 that have no magnetic order, and made weak magnets' moments several times too large. Its competing phases and elements may have used any of our builds. Put on one zero, their energies agreed within 0.13 meV per atom in nine of ten, but about one magnetic run in fifty ended in another state."}, "notes": ["The moments are spins alone, and a site's is that within a sphere whose radius is about 0.4 of its atom's shortest bond.", "A label such as Sc1 counts that element's sites, in the structure's order.", "The polarisation is averaged over about 0.1 eV.", "r²SCAN can give a metal moments that are too large, or that the real one lacks, and can choose the wrong order."], "caution": "Some of these results are doubtful; see the notes after them.", "structure": {"cell": {"a": 4.491, "c": 18.379}, "sites": [["Y", "1a", 0, 0, 0], ["Sc", "1c", 0.5, 0.5, 0], ["Sc", "1d", 0.5, 0.5, 0.5], ["Sc", "2h", 0.5, 0.5, 0.2619], ["Sc", "4i", 0, 0.5, 0.1407], ["Sc", "4i", 0, 0.5, 0.3804], ["Al", "1b", 0, 0, 0.5], ["Al", "2g", 0, 0, 0.2595]], "relaxed_in": "r²SCAN", "starting_structure": "a calculated one from the Alexandria database"}, "values": {"magnetic_order": "ferrimagnetic", "kind_of_order_is_decided_in_this_method": false, "net_moment_μB_per_formula_unit": 3.12, "magnetisation_T": 0.098, "site_moments_μB": {"Y": 0.12, "Sc1": 0.06, "Sc2": -0.57, "Sc3": 0.56, "Sc4": 0.32, "Sc5": 0.03, "Al2": -0.04}, "spin_polarisation_at_fermi_level_percent": 13, "list_of_orders": [{"order": "the ground state's order (spins opposed in all of the Sc2–Sc3 pairs at 4.38 Å, none of the Sc3–Sc3 pairs at 4.49 Å and none of the Sc4–Sc4 pairs at 5.17 Å)", "energy_meV_per_magnetic_atom": -0.7}, {"order": "parallel spins (0.4 μB on Sc)", "energy_meV_per_magnetic_atom": 0}, {"order": "spins opposed in none of the Sc3–Sc5 pairs at 3.13 Å, none of the Sc2–Sc3 pairs at 4.38 Å, none of the Sc3–Sc3 pairs at 4.49 Å and all of the Sc4–Sc4 pairs at 5.17 Å (0.4 μB on Sc)", "energy_meV_per_magnetic_atom": 0.1}]}, "ground_state": {"method": "r²SCAN", "program": "dft", "energy_above_hull_meV_per_atom": 70}, "notes_on_the_results": {"notes": ["By their coarse meshes of k-points, the list's energies can be several meV off.", "The magnetic order is undecided, since the lowest states are too close to rank with confidence. One of them has opposed spins and no net moment, and the values are for another. Spins are parallel out to 3.18 Å, and opposed in all of the Sc2–Sc3 pairs at 4.38 Å and in none of the Sc2–Sc2 pairs at 4.49 Å.", "This is the lowest state found from 84 collinear starts. The list's distances and energies, per magnetic atom, are from rougher runs with fewer k-points, on the structure relaxed from parallel spins. With the full k-points, and relaxed only where that promised a gain, this state lies 1.2 meV per magnetic atom below parallel spins. Relaxing this order promised next to no gain, so its structure is the one to which the parallel start relaxed. The list leaves out further states, from +2.2 up. The atoms that count as magnetic here are 7/12 of the Sc."]}}